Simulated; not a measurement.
{"formula": "Mn3Fe2Cr(PO4)6", "space_group": "P1", "property": "relaxed structure and formation energy", "method": {"name": "r²SCAN+U (U = 1.7 eV on Mn, 2.5 eV on Fe and 1 eV on Cr)", "program": "dft", "known_error": "On oxides and halides with a U in our tests, it missed measured formation enthalpies by 0.03 eV per atom and volumes by 1% on average. Its competing phases and elements may have used any of our builds. Put on one zero, their energies agreed within 0.13 meV per atom in nine of ten, but about one magnetic run in fifty ended in another state."}, "notes": ["A learned potential took the relaxation's first steps, and DFT finished it. No distortion of lower symmetry was looked for, except any that an order of spins or orbitals brings, so the crystal may be unstable against one.", "The hull is built from a list of measured and predicted phases of these elements, in the same method. Most of those were relaxed by a learned potential and then loosely by DFT, which in a few left the potential's cell as it was.", "The energies of the metals with a U, and of O₂, F₂ and Cl₂, each have a shift that is fitted to measured formation enthalpies.", "A label such as Mn1 counts that element's sites, in the structure's order.", "The formation energy is relative to Mn's fitted energy, Fe's fitted energy, Cr's fitted energy, black P (measured enthalpies usually start from red P or else from white P, which lies higher) and O₂'s fitted energy.", "In our tests on oxides, the gap in r²SCAN with a U missed measured ones by 0.5 eV on average, and was about as often too wide as too narrow.", "r²SCAN+U can choose the wrong magnetic order, or give one to a crystal that really has none.", "With a U, an order of the d orbitals can distort a crystal far more than it really does."], "caution": "Some of these results are doubtful; see the notes after them.", "structure": {"cell": {"a": 8.208, "b": 8.438, "c": 8.467, "alpha": 60.32, "beta": 61.37, "gamma": 89.93}, "sites": [["Mn", "1a", 0, 0, 0], ["Mn", "1a", 0.2277, 0.7914, 0.4145], ["Mn", "1a", 0.506, 0.5053, 0.9862], ["Fe", "1a", 0.3594, 0.6472, 0.7044], ["Fe", "1a", 0.8661, 0.1514, 0.6975], ["Cr", "1a", 0.7184, 0.2861, 0.4235], ["P", "1a", 0.115, 0.6009, 0.2121], ["P", "1a", 0.3209, 0.1155, 0.4805], ["P", "1a", 0.4102, 0.1913, 0.9108], ["P", "1a", 0.6174, 0.69, 0.1967], ["P", "1a", 0.8155, 0.8893, 0.5098], ["P", "1a", 0.9015, 0.3897, 0.9239], ["O", "1a", 0.0522, 0.7621, 0.0907], ["O", "1a", 0.1026, 0.5406, 0.7599], ["O", "1a", 0.1144, 0.1065, 0.6402], ["O", "1a", 0.1772, 0.6323, 0.338], ["O", "1a", 0.2456, 0.156, 0.8847], ["O", "1a", 0.275, 0.5814, 0.0309], ["O", "1a", 0.3089, 0.9152, 0.5183], ["O", "1a", 0.3737, 0.273, 0.2533], ["O", "1a", 0.3861, 0.0378, 0.1175], ["O", "1a", 0.4224, 0.3916, 0.878], ["O", "1a", 0.4592, 0.7106, 0.3756], ["O", "1a", 0.4649, 0.1496, 0.5305], ["O", "1a", 0.5491, 0.653, 0.0756], ["O", "1a", 0.6123, 0.7287, 0.693], ["O", "1a", 0.615, 0.2189, 0.7243], ["O", "1a", 0.69, 0.5364, 0.3072], ["O", "1a", 0.7473, 0.4661, 0.881], ["O", "1a", 0.7807, 0.8898, 0.0098], ["O", "1a", 0.7984, 0.0522, 0.5518], ["O", "1a", 0.8362, 0.948, 0.3013], ["O", "1a", 0.8476, 0.3127, 0.1504], ["O", "1a", 0.912, 0.2268, 0.8801], ["O", "1a", 0.9558, 0.3999, 0.3885], ["O", "1a", 0.9788, 0.8254, 0.5324]], "relaxed_in": "r²SCAN+U (U = 1.7 eV on Mn, 2.5 eV on Fe and 1 eV on Cr)", "before_relaxation": {"source": "a calculated one from the Materials Project", "space_group": "R3", "cell": {"a": 8.619, "c": 20.634}, "sites": [["Mn", "3a", 0, 0, 0], ["Mn", "3a", 0, 0, 0.2128], ["Mn", "3a", 0, 0, 0.4971], ["Fe", "3a", 0, 0, 0.3557], ["Fe", "3a", 0, 0, 0.8562], ["Cr", "3a", 0, 0, 0.7124], ["P", "9b", 0.0005, 0.293, 0.6024], ["P", "9b", 0.0404, 0.6687, 0.7734], ["O", "9b", 0.0015, 0.806, 0.1683], ["O", "9b", 0.0058, 0.2014, 0.6647], ["O", "9b", 0.0172, 0.8386, 0.7829], ["O", "9b", 0.0194, 0.1825, 0.2776], ["O", "9b", 0.1319, 0.6729, 0.7106], ["O", "9b", 0.1375, 0.4701, 0.2073], ["O", "9b", 0.1652, 0.4867, 0.5922], ["O", "9b", 0.1657, 0.6806, 0.0993]]}}, "values": {"formation_energy_eV_per_atom": -2.241, "energy_above_hull_meV_per_atom": 73, "band_gap_eV": 0.45, "gap_is_direct": false, "least_direct_gap_eV": 0.61, "density_g_per_cm3": 3.51, "volume_Å3_per_atom": 11.81, "magnetic_order": "ferrimagnetic", "kind_of_order_is_decided_in_this_method": false, "net_moment_μB_per_formula_unit": 13.0, "dimensions_of_bonding": 3, "is_polar": true, "nearest_neighbours_Å": {"P–O": 1.48, "Mn–O": 1.84, "Cr–O": 1.91, "Fe–O": 1.94}, "neighbours": {"Mn1": "6 O (5 at 1.89 to 2.03 and 1 at 2.35 Å) [MnO₆ octahedron, uneven bonds, angles 73 to 102°]", "Mn2": "6 O (5 at 1.87 to 2.01 and 1 at 2.25 Å) [MnO₆ octahedron, uneven bonds, angles 80 to 102°]", "Mn3": "6 O at 1.84 to 1.94 Å [MnO₆ octahedron, angles 80 to 98°]", "Fe1": "6 O at 2.03 to 2.25 Å", "Fe2": "6 O at 1.94 to 2.19 Å", "Cr": "6 O at 1.91 to 2.02 Å [CrO₆ octahedron, angles 77 to 97°]", "P1, P2, P3, P4, P5 and P6": "4 O at 1.48 to 1.58 Å", "O1, O4, O5, O8, O9, O13, O17, O20 and O24": "1 P at 1.48 to 1.54 Å and 1 Mn at 1.84 to 2.03 Å (P–O–Mn 149 to 158°)", "O2 and O3": "1 P at 1.53 to 1.55 Å, 1 Fe at 1.94 to 2.03 Å and 1 Mn at 2.25 to 2.35 Å", "O6, O7, O10, O11, O14, O18 and O22": "1 P at 1.54 to 1.58 Å, 1 Mn at 1.92 to 2.00 Å and 1 Fe at 2.11 to 2.25 Å", "O12, O16 and O21": "1 P at 1.50 Å and 1 Cr at 1.91 Å (P–O–Cr 148 to 156°)", "O15, O19 and O23": "1 P at 1.56 to 1.57 Å, 1 Cr at 1.99 to 2.02 Å and 1 Fe at 2.05 to 2.12 Å"}, "shortest_distances_of_other_pairs_Å": {"Fe–Cr": 2.87, "Mn–Fe": 2.87}, "lowest_mixture_of_other_formulas": [{"formula": "MnPO4", "space_group": "P2_1/c", "share_of_atoms": 0.5, "formation_energy_eV_per_atom": -2.34, "structure_is_by_analogy": true}, {"formula": "FePO4", "space_group": "P-1", "share_of_atoms": 0.333, "formation_energy_eV_per_atom": -2.197, "structure_is_from": "the Materials Project"}, {"formula": "CrPO4", "space_group": "Imma", "share_of_atoms": 0.167, "formation_energy_eV_per_atom": -2.47, "structure_is_from": "the Materials Project"}], "energy_above_that_mixture_meV_per_atom": 73}, "notes_on_the_results": {"notes": ["The crystal's relaxation began in space group R3 with 36 atoms in the primitive cell, and didn't keep that symmetry.", "Through its 6 O, each Mn shares a face with 1 Fe, and corners with 6 P. Through its 6 O, Fe1 shares faces with 2 Mn, and corners with 6 P. Through its 6 O, Fe2 shares faces with 1 Mn and 1 Cr, and corners with 6 P. Through its 6 O, Cr shares a face with 1 Fe, and corners with 6 P. Through its 4 O, each P shares corners with 3 Mn, 2 Fe and 1 Cr.", "The FePO₄ in the mixture lies 17 meV per atom below a measured form, which is in space group P3_121 (COD 1518115).", "No other structure of this formula was found to lie lower.", "The magnetic order is undecided, since the lowest states are too close to rank with confidence.", "The gap depends on the order: in r²SCAN+U and on the same k-points, another state, with opposed spins and no net moment, has a gap that is 0.17 eV wider.", "Occupations of the d shells' natural orbitals, out of 1 for each spin, with U = 1 eV on Cr and 2.5 eV on Fe and 1.7 eV on Mn: Mn1, majority 0.99 × 3, 0.98, 0.41 and minority 0.22, 0.14, 0.09, 0.07, 0.06; Mn2, majority 1.00, 0.99 × 2, 0.98, 0.39 and minority 0.22, 0.14, 0.09, 0.07, 0.06; Mn3, majority 0.99 × 3, 0.47, 0.46 and minority 0.29, 0.28, 0.15, 0.14, 0.11; Fe1, majority 1.00 × 3, 0.99 × 2 and minority 0.98, 0.10, 0.06, 0.03 × 2. Other sites are left out.", "The electrons with a U may settle in several states, and this is the lowest that a search found in this cell. The orbitals with a U have less symmetry than the starting structure, and the atoms were free to follow.", "The band gap runs from the top of the valence bands at the zone-boundary point k = (0.5, −0.5, 0) in the minority spin to the bottom of the conduction bands at the zone-boundary point k = (0, 0, 0.5) in the other. The least direct gap within one spin lies at a point near k = (0.03, −0.01, 0.24). Here k is in the reciprocal axes of the conventional cell."]}, "run_times": {"relaxation_and_ground_state": ["The learned potential PET-OMat, first guess at the structure, which DFT may not use (36 atoms): 15 s on 4 vCPUs (AMD EPYC).", "r²SCAN+U single point, 3 runs (36 atoms, 3×3×3 k-mesh, spin-polarised): 36 s to 9.9 min each on 16 vCPUs (AMD EPYC), summing to 13 min.", "r²SCAN+U search for the lowest filling of the orbitals, 3 runs (36 atoms, spin-polarised, light settings): from 2.1 min (8 k-points) to 21 min (9 k-points) on 4 vCPUs (AMD EPYC), summing to 34 min.", "r²SCAN+U single point, 68 runs (spin-polarised): from 22 s (36 atoms, 3×3×3 k-mesh, light settings) to 7.1 min (72 atoms, 90 k-points) on 16 vCPUs, summing to 91 min.", "r²SCAN+U relaxation, 5 runs (spin-polarised): from 2.0 min (36 atoms, 48 k-points, 7 steps) to 10 min (36 atoms, 98 k-points, 17 steps) on 16 vCPUs (AMD EPYC), summing to 22 min.", "r²SCAN+U single point with band energies, 3 runs (36 atoms, 180 k-points, spin-polarised): from 2.8 min (bands at 15 k-points) to 6.1 min (bands at 229 k-points) on 16 vCPUs (AMD EPYC), summing to 12 min.", "Together these used 39 vCPU-hours."]}}